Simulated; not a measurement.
{"material": "amorphous Sc₀.₆Hf₀.₄O₁.₇ on 4H-SiC", "family": "amorphous insulators on GaN and silicon carbide", "design": {"channel": "4H-SiC", "host": "Sc", "guest": "Hf", "share": 0.4, "nitrogen": 0}, "what": "one cell of amorphous Sc₀.₆Hf₀.₄O₁.₇", "formula": "Hf16Sc24O68", "method": "Quenched from the melt with the learned potential PET-MAD, which also gave the vibrations, and relaxed with its cell in r²SCAN (our DFT code). The gap with vibrations is from one snapshot, so its difference from the gap at rest is noisy. A gap is at Γ. It passes over one filled level for every 20 anions, and up to as many empty ones that are spread over fewer than ten atoms. The optical permittivity is from r²SCAN in VASP.", "check_against_measurements": {"summary": "Barriers for holes were compared with 18 photoemission values from three groups, mostly of simple oxides on GaN. A change of insulator within one group's values was 0.63 eV off, against 1.03 eV for predicting no change, but among the metal oxides alone it was hardly better than predicting no change. Barriers for electrons failed the same check (1.6 eV off, no better than no change), and oxynitrides, the interface's own dipole and the other properties are unchecked.", "properties": {"barrier for holes": {"bar": "missed, with an error in a change of 0.63 eV, where 0.5 was allowed and predicting no change gives 1.03", "least_change_taken_as_resolved": "0.65 eV"}}, "failed": {"barrier for electrons": "an error in a change of 1.63 eV, against a bar of 0.50 and 1.60 for predicting no change"}}, "known_limit": "Against 12 measured cases on GaN and SiC, ten of this method's conduction edges were within about 0.8 eV, as often high as low. MgO's was about 3 eV too low, and that of an oxide of Al and Ti 1.5 eV too high. So a change in the barrier for electrons between insulators was no better than predicting none.", "caveats": ["By our own rule, a cell is partly crystallised if its cations' strongest Bragg peak is over half a perfect crystal's. Glassy ones have 0.15 to 0.4 of it, and some lie between.", "The hybrid's gaps of these glasses can miss those of real films by about 2 eV either way. Silica's is 9.9 eV against a measured 8.9 (Afanas'ev and Stesmans, 2000), and MgO's barriers on GaN are 2.3 eV for holes and 0.1 for electrons, against a measured 1.2 and 2.8 (Supardan and colleagues, 2019)."], "quench_ps": 13.8, "partly_crystallised": false, "density_g_cm3": 5.861, "optical_permittivity_zz": 4.035, "gap_ev": {"r2scan": 4.422, "hse06": 5.547, "dielectric_dependent_pbe0": 6.28, "dielectric_dependent_pbe0_with_vibrations": 6.076}, "cations": {"Hf": {"anions_around": 6.188, "median_bond_angstrom": 2.093}, "Sc": {"anions_around": 5.583, "median_bond_angstrom": 2.086}}, "largest_force_left_ev_angstrom": 0.031, "structure_from_learned_potential": {"lattice_angstrom": [[11.268, 0.0, 0.0], [0.0, 11.268, 0.0], [0.0, 0.0, 11.268]], "sites_fractional": [["Sc", 0.1687, 0.968, 0.0903], ["Hf", 0.6084, 0.7046, 0.7055], ["Sc", 0.5467, 0.7884, 0.2683], ["O", 0.4064, 0.8912, 0.9305], ["Hf", 0.0075, 0.6946, 0.8936], ["O", 0.18, 0.1251, 0.2399], ["Hf", 0.4796, 0.51, 0.1998], ["Sc", 0.6449, 0.2378, 0.5207], ["O", 0.8674, 0.3972, 0.1929], ["O", 0.9298, 0.8937, 0.5772], ["O", 0.354, 0.3954, 0.2239], ["Sc", 0.4476, 0.7113, 0.9978], ["O", 0.3185, 0.6767, 0.8735], ["O", 0.4094, 0.8081, 0.3962], ["O", 0.9934, 0.2069, 0.4104], ["O", 0.111, 0.2479, 0.8665], ["Sc", 0.2667, 0.838, 0.8092], ["O", 0.6192, 0.2278, 0.6948], ["Hf", 0.8706, 0.527, 0.6044], ["Sc", 0.6062, 0.3966, 0.7384], ["Hf", 0.3445, 0.3853, 0.6305], ["Hf", 0.4999, 0.9256, 0.5103], ["O", 0.4789, 0.1381, 0.9115], ["O", 0.8588, 0.7993, 0.8866], ["Sc", 0.7831, 0.3161, 0.0338], ["O", 0.0799, 0.8005, 0.7619], ["O", 0.9249, 0.3973, 0.96], ["Hf", 0.6124, 0.5163, 0.4669], ["Sc", 0.7042, 0.0222, 0.336], ["O", 0.1791, 0.7276, 0.4277], ["O", 0.5512, 0.6161, 0.3322], ["O", 0.923, 0.7369, 0.3303], ["O", 0.3605, 0.0221, 0.5156], ["O", 0.2819, 0.517, 0.5295], ["O", 0.2655, 0.1005, 0.0299], ["Sc", 0.2718, 0.7836, 0.2689], ["O", 0.0787, 0.6158, 0.2092], ["Sc", 0.5436, 0.9772, 0.8412], ["O", 0.6638, 0.3314, 0.8964], ["Sc", 0.8592, 0.331, 0.3592], ["Sc", 0.8436, 0.89, 0.7407], ["O", 0.9991, 0.0349, 0.0495], ["O", 0.3148, 0.3243, 0.978], ["O", 0.2251, 0.0217, 0.7734], ["O", 0.9289, 0.0496, 0.745], ["Sc", 0.5963, 0.2537, 0.2335], ["Sc", 0.8026, 0.0345, 0.051], ["O", 0.1184, 0.3549, 0.1425], ["O", 0.595, 0.7168, 0.1136], ["O", 0.3291, 0.91, 0.1631], ["O", 0.7552, 0.3934, 0.5053], ["Sc", 0.0119, 0.1109, 0.8905], ["O", 0.6455, 0.9506, 0.9902], ["O", 0.0771, 0.1751, 0.6233], ["O", 0.3779, 0.6726, 0.1837], ["O", 0.5941, 0.0691, 0.4726], ["O", 0.5183, 0.3903, 0.5707], ["O", 0.8857, 0.0035, 0.3758], ["O", 0.4471, 0.5181, 0.0161], ["O", 0.5138, 0.8683, 0.6791], ["O", 0.9846, 0.6683, 0.5536], ["Hf", 0.2463, 0.1105, 0.6077], ["O", 0.4559, 0.1989, 0.1345], ["O", 0.5938, 0.7225, 0.8788], ["Hf", 0.0426, 0.4119, 0.82], ["Sc", 0.0425, 0.6142, 0.3834], ["Sc", 0.2897, 0.1721, 0.8701], ["O", 0.6065, 0.3836, 0.1117], ["O", 0.7657, 0.6123, 0.4722], ["O", 0.3474, 0.215, 0.7069], ["O", 0.1, 0.8879, 0.2428], ["O", 0.7034, 0.995, 0.7658], ["O", 0.2507, 0.2769, 0.5162], ["Hf", 0.4992, 0.3203, 0.977], ["Sc", 0.7626, 0.1567, 0.7623], ["Sc", 0.2982, 0.5024, 0.8998], ["Sc", 0.3395, 0.6768, 0.5202], ["O", 0.7257, 0.2076, 0.3535], ["O", 0.5655, 0.9759, 0.227], ["O", 0.5084, 0.6352, 0.5751], ["O", 0.844, 0.1674, 0.9273], ["O", 0.7031, 0.5409, 0.6926], ["O", 0.7493, 0.7766, 0.6423], ["O", 0.9484, 0.5732, 0.7718], ["O", 0.211, 0.438, 0.7505], ["O", 0.2686, 0.7924, 0.6356], ["Hf", 0.2636, 0.2608, 0.1479], ["Hf", 0.9448, 0.0766, 0.5603], ["Hf", 0.006, 0.4794, 0.1043], ["Sc", 0.8163, 0.7821, 0.4672], ["O", 0.8022, 0.1662, 0.5834], ["O", 0.4451, 0.4177, 0.8039], ["O", 0.098, 0.8061, 0.0169], ["O", 0.8243, 0.8706, 0.1336], ["O", 0.9642, 0.3787, 0.6605], ["O", 0.5699, 0.3938, 0.3387], ["Hf", 0.9731, 0.7729, 0.1624], ["Hf", 0.059, 0.0416, 0.3305], ["O", 0.7304, 0.1679, 0.1327], ["O", 0.9093, 0.6456, 0.0489], ["Hf", 0.0955, 0.8091, 0.5781], ["Sc", 0.0802, 0.3242, 0.5237], ["Sc", 0.4528, 0.0198, 0.0857], ["Sc", 0.7194, 0.781, 0.008], ["O", 0.1171, 0.9867, 0.4895], ["O", 0.6586, 0.8524, 0.4071], ["O", 0.1112, 0.5375, 0.9467], ["O", 0.9803, 0.4545, 0.4384]]}, "structure_after_r2scan": {"lattice_angstrom": [[11.084, 0.118, -0.06], [0.118, 11.173, -0.14], [-0.06, -0.14, 11.494]], "sites_fractional": [["Sc", 0.1633, 0.9675, 0.094], ["Hf", 0.6144, 0.7049, 0.7078], ["Sc", 0.5558, 0.7823, 0.2721], ["O", 0.4105, 0.8884, 0.9286], ["Hf", 0.0128, 0.7034, 0.8964], ["O", 0.1792, 0.1199, 0.2326], ["Hf", 0.468, 0.5046, 0.2008], ["Sc", 0.6514, 0.2358, 0.5253], ["O", 0.86, 0.3984, 0.1886], ["O", 0.9367, 0.896, 0.5839], ["O", 0.3382, 0.3929, 0.2161], ["Sc", 0.4474, 0.7091, 0.9984], ["O", 0.3149, 0.6766, 0.8758], ["O", 0.4159, 0.8117, 0.3931], ["O", 0.9944, 0.2077, 0.4106], ["O", 0.1012, 0.2529, 0.8508], ["Sc", 0.2803, 0.8378, 0.7997], ["O", 0.622, 0.2305, 0.6965], ["Hf", 0.871, 0.5349, 0.6055], ["Sc", 0.6037, 0.399, 0.7441], ["Hf", 0.3423, 0.3904, 0.6314], ["Hf", 0.5116, 0.9208, 0.5144], ["O", 0.4718, 0.1379, 0.908], ["O", 0.8656, 0.818, 0.8961], ["Sc", 0.7756, 0.3148, 0.0376], ["O", 0.0879, 0.8023, 0.7642], ["O", 0.9112, 0.4019, 0.9523], ["Hf", 0.6112, 0.5124, 0.4655], ["Sc", 0.7131, 0.0182, 0.3419], ["O", 0.1825, 0.7307, 0.4225], ["O", 0.5487, 0.6111, 0.331], ["O", 0.9241, 0.7362, 0.3341], ["O", 0.3759, 0.0272, 0.5042], ["O", 0.276, 0.5182, 0.5263], ["O", 0.2075, 0.1049, 0.0006], ["Sc", 0.2777, 0.7954, 0.2705], ["O", 0.0683, 0.609, 0.2066], ["Sc", 0.5439, 0.9789, 0.8413], ["O", 0.6572, 0.3312, 0.8999], ["Sc", 0.8582, 0.3317, 0.3545], ["Sc", 0.8553, 0.8953, 0.7468], ["O", 0.986, 0.0309, 0.0662], ["O", 0.3078, 0.3213, 0.9728], ["O", 0.2494, 0.0167, 0.7527], ["O", 0.9416, 0.0575, 0.7543], ["Sc", 0.5858, 0.2444, 0.2348], ["Sc", 0.7987, 0.0297, 0.0523], ["O", 0.1027, 0.3459, 0.1255], ["O", 0.5942, 0.7192, 0.1126], ["O", 0.3337, 0.9145, 0.1563], ["O", 0.7559, 0.3921, 0.4963], ["Sc", 0.0168, 0.1187, 0.9138], ["O", 0.6391, 0.9476, 0.9932], ["O", 0.0865, 0.1804, 0.6202], ["O", 0.3743, 0.6727, 0.1857], ["O", 0.6132, 0.06, 0.4863], ["O", 0.5195, 0.3941, 0.5746], ["O", 0.8922, 0.999, 0.3859], ["O", 0.4408, 0.5155, 0.0187], ["O", 0.5165, 0.8704, 0.6842], ["O", 0.9912, 0.6688, 0.5508], ["Hf", 0.2571, 0.112, 0.5988], ["O", 0.4441, 0.1864, 0.1292], ["O", 0.5986, 0.7132, 0.8792], ["Hf", 0.035, 0.4175, 0.8161], ["Sc", 0.0483, 0.6103, 0.3807], ["Sc", 0.2846, 0.1712, 0.8585], ["O", 0.5947, 0.3763, 0.1165], ["O", 0.7639, 0.614, 0.4747], ["O", 0.3471, 0.2227, 0.7047], ["O", 0.1019, 0.8865, 0.2466], ["O", 0.7096, 0.9992, 0.7744], ["O", 0.2565, 0.2788, 0.5126], ["Hf", 0.4929, 0.3167, 0.977], ["Sc", 0.7688, 0.1616, 0.7695], ["Sc", 0.2925, 0.5022, 0.8988], ["Sc", 0.3443, 0.6732, 0.5071], ["O", 0.7235, 0.2033, 0.353], ["O", 0.5731, 0.9752, 0.2334], ["O", 0.5138, 0.6423, 0.5724], ["O", 0.8416, 0.1672, 0.9368], ["O", 0.7042, 0.5374, 0.6913], ["O", 0.7601, 0.7731, 0.6513], ["O", 0.9455, 0.5855, 0.7706], ["O", 0.2045, 0.4445, 0.7469], ["O", 0.2783, 0.7835, 0.6302], ["Hf", 0.2525, 0.255, 0.1368], ["Hf", 0.9531, 0.079, 0.5695], ["Hf", 0.9935, 0.4803, 0.0963], ["Sc", 0.8239, 0.7813, 0.4737], ["O", 0.8106, 0.1742, 0.5932], ["O", 0.4397, 0.4227, 0.8041], ["O", 0.0951, 0.804, 0.0274], ["O", 0.8156, 0.8686, 0.1437], ["O", 0.9629, 0.3855, 0.6549], ["O", 0.557, 0.3878, 0.34], ["Hf", 0.9702, 0.7725, 0.1689], ["Hf", 0.0617, 0.0436, 0.3352], ["O", 0.721, 0.1676, 0.1311], ["O", 0.8978, 0.6529, 0.0453], ["Hf", 0.1032, 0.8077, 0.5785], ["Sc", 0.0822, 0.3283, 0.5219], ["Sc", 0.4743, 0.0058, 0.0884], ["Sc", 0.7266, 0.7695, 0.0103], ["O", 0.1256, 0.9867, 0.4897], ["O", 0.6641, 0.8466, 0.4094], ["O", 0.1052, 0.5386, 0.9474], ["O", 0.9812, 0.454, 0.4328]]}, "run_times": ["r²SCAN and HSE06 on the channel's crystal in our DFT code (8 atoms): 8 s on 16 vCPUs (Intel Xeon).", "melt, quench and vibrations of the glass with PET-MAD, 6 runs (108 atoms): 1,511 to 1,806 s each on 4 vCPUs (AMD EPYC).", "r²SCAN relaxation of the glass in our DFT code, 6 runs (108 atoms): 99 to 429 s each on 16 vCPUs (AMD EPYC).", "levels of the glass in our DFT code, once with HSE06 and twice with dielectric-dependent PBE0, 6 runs (108 atoms): 391 to 631 s each on 16 vCPUs (AMD EPYC).", "melt and quench of the insulator on the channel with PET-MAD, 10 runs (280 atoms): 1,026 to 1,794 s each on 16 vCPUs (AMD EPYC, Intel Xeon).", "r²SCAN relaxation of the stack in our DFT code, 10 runs (376 atoms): 230 to 771 s each on 16 vCPUs (AMD EPYC, Intel Xeon)."]}